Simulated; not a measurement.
{"formula": "GaRhTaO6", "space_group": "P4_2nm", "property": "magnetic ground state among collinear orders", "method": {"name": "r²SCAN", "program": "dft", "known_error": "On insulators without a U in our tests, it told rightly whether a magnet has a net moment or is an antiferromagnet in 124 of 135, missed measured ordered moments by 0.4 μB on average, and gave an order to 9 of 22 that really have none. Its competing phases and elements may have used any of our builds. Put on one zero, their energies agreed within 0.13 meV per atom in nine of ten, but about one magnetic run in fifty ended in another state."}, "notes": ["The moments are spins alone, and a site's is that within a sphere whose radius is about 0.4 of its atom's shortest bond. That holds only a third to three quarters of a 4d or 5d ion's spin.", "A label such as O2 counts that element's sites, in the structure's order.", "The values with spin–orbit coupling rest on a further run, with no atom moved and the spins started along c. All the others leave it out.", "The magnetic orders were compared without spin–orbit coupling, which is strong on Rh, and can change which is lowest."], "caution": "Some of these results are doubtful; see the notes after them.", "values": {"magnetic_order": "antiferromagnetic", "kind_of_order_is_decided_in_this_method": true, "net_moment_μB_per_formula_unit": 0.0, "site_moments_μB": {"Rh": [0.47, -0.47], "O2": [0.1, -0.1]}, "with_spin_orbit": {"sizes_of_spin_moments_μB": {"Rh": 0.47}}, "without_it_on_the_same_k_points": {"sizes_of_spin_moments_μB": {"Rh": 0.47}}, "list_of_orders": [{"order": "the ground state's order (spins opposed in all of the Rh–Rh pairs at 4.61 Å and half at 5.60 Å)", "energy_meV_per_magnetic_atom": -1.6}, {"order": "parallel spins", "energy_meV_per_magnetic_atom": 0}, {"order": "spins opposed in half of the Rh–Rh pairs at 4.61 Å and half at 5.60 Å", "energy_meV_per_magnetic_atom": 0.5}, {"order": "spins opposed in none of the Rh–Rh pairs at 4.61 Å and half at 5.60 Å", "energy_meV_per_magnetic_atom": 3.3}]}, "structure": {"cell": {"a": 4.605, "c": 9.118}, "sites": [["Ga", "2a", 0, 0, 0], ["Rh", "2a", 0, 0, 0.3331], ["Ta", "2a", 0, 0, 0.6615], ["O", "4c", 0.1948, 0.1948, 0.1665], ["O", "4c", 0.1981, 0.1981, 0.8322], ["O", "4c", 0.2012, 0.2012, 0.5035]], "relaxed_in": "r²SCAN", "starting_structure": "a calculated one from the Alexandria database"}, "ground_state": {"method": "r²SCAN", "program": "dft", "energy_above_hull_meV_per_atom": 79}, "notes_on_the_results": {"notes": ["By their coarse meshes of k-points, the list's energies can be several meV off.", "Spins are opposed in all of the Rh–Rh pairs at 4.61 Å and in half at 5.60 Å. The spins form (111) layers 1.5 Å apart, two up and two down.", "This is the lowest state found from 12 collinear starts. The list's distances and energies, per Rh, are from rougher runs with fewer k-points, on the structure relaxed from parallel spins. With the two compared states relaxed and with the full k-points, this state lies 1.7 meV per Rh below parallel spins. The list leaves out further states, from +5.6 up.", "Without a U, the gap in r²SCAN of a compound with moments on an open d shell can be several times too narrow."]}}